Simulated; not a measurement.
{"formula": "Na2VF5", "space_group": "C2/c", "property": "refractive index and optical absorption", "method": {"name": "r²SCAN+U by independent particles, moved to HSE06's gap, without excitons, local fields, phonons or spin–orbit coupling", "program": "dft", "known_error": "We have no test on magnets, and in our tests on 54 other crystals with direct gaps over 1.2 eV, it missed the refractive index measured below the gap by 3% on average."}, "notes": ["In a magnet one shift for all transitions is crude, and those within an ion's own shell, which colour many such crystals, are missing.", "The onsets share the error of HSE06's gap. In our tests on 44 magnetic insulators of 3d metals, HSE06 missed the measured gap, mostly an edge of absorption, by 0.7 eV on average, and was usually too wide.", "Coordinates of k are in the reciprocal axes of the conventional cell.", "The remaining notes are on the crystal's structure and ground state.", "In our tests on five chlorides and bromides, the gap in r²SCAN with a U was up to 1.5 eV too narrow. We have tested no fluoride, whose gap may be several eV too narrow.", "r²SCAN+U can choose the wrong magnetic order, or give one to a crystal that really has none."], "caution": "Some of these results are doubtful; see the notes after them.", "structure": {"cell": {"a": 11.546, "b": 5.366, "c": 7.445, "beta": 113.45}, "sites": [["Na", "8f", 0.1403, 0.4928, 0.2625], ["V", "4a", 0, 0, 0], ["F", "4e", 0, 0.1558, 0.25], ["F", "8f", 0.0733, 0.305, 0.9634], ["F", "8f", 0.1636, 0.1411, 0.6348]], "relaxed_in": "r²SCAN+U (U = 1 eV on V)", "starting_structure": "a calculated one from the Alexandria database"}, "values": {"refractive_index_at_long_wavelengths": 1.42, "electronic_permittivity": 2.01, "refractive_index_at_589_nm": 1.43, "refractive_index_at_589_nm_by_polarisation": {"along c": 1.39, "along b": 1.44, "perpendicular to the bc plane": 1.44}, "birefringence_at_long_wavelengths": 0.044, "birefringence_at_589_nm": 0.046, "abbe_number": 69, "onset_of_direct_absorption_at_1_per_μm_eV": 6.3, "onset_above_band_gap_eV": 2.52, "onset_of_direct_absorption_at_10_per_μm_eV": 7.51, "direct_absorption_at_589_nm_per_μm": 0, "efficiency_of_an_ideal_solar_cell_0.5_μm_thick_by_direct_absorption_percent": 0.1}, "ground_state": {"method": "r²SCAN+U", "program": "dft", "energy_above_hull_meV_per_atom": 2, "magnetic_order": "antiferromagnetic"}, "notes_on_the_results": {"notes": ["Every transition is moved up by 1.77 eV, which makes the least direct gap 3.79 eV, as in HSE06. That is also its band gap.", "The transition across r²SCAN+U's least direct gap, at the zone-boundary point k = (0.5, 0.5, −0.5), is forbidden or nearly so: its Kane energy 2|p|²/m is under 0.01 eV. No transition at that point up to 3.0 eV higher has a mean Kane energy of 1 eV.", "Direct absorption that is under 1 per μm, but can still matter in a thick piece, begins at the least direct gap of 3.79 eV.", "Some polarisation reaches 1 per μm at 3.87 eV, but from 3.94 to 6.01 eV none does, and only at 7.26 eV do they all. The first polarisation lies along b and the last at 57° from c, 90° apart. In between, the strongest absorption falls back to 0.00 per μm, at 4.09 eV.", "Up to 11 eV, the mean ε₂, smoothed by 0.1 eV, has peaks of 0.12 at 6.4 eV, 0.91 at 7.7 eV, 0.77 at 9.0 eV and 2.5 at 10.5 eV.", "A weaker band lies below the main absorption, and the onset at 1 per μm may be either's."]}, "run_times": {"this_property": ["HSE06 single point with band energies (16 atoms, 36 k-points, bands at 3 k-points, spin-polarised): 54 s on 16 vCPUs (AMD EPYC).", "r²SCAN+U single point with independent-particle optics (16 atoms, 200 k-points, 100-point k-mesh for the optics, 123 bands, k·p interpolation between the k-points, spin-polarised): 54 s on 16 vCPUs (AMD EPYC).", "r²SCAN+U single point with independent-particle optics (16 atoms, 200 k-points, 1 k-point for the optics, 33 empty bands, spin-polarised): 64 s on 16 vCPUs (AMD EPYC).", "Together these used 46 vCPU-minutes."]}}